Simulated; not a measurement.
{"formula": "ScPO4", "space_group": "I4_1/amd", "property": "point defect", "of": {"defect": "N on O's site"}, "method": {"name": "r²SCAN supercell at one k-point, searched from several starting structures in PBEsol, relaxed in VASP, given its energies by single points in our DFT code, corrected for its size, and set against HSE06's band edges", "program": "VASP 6.6.1 for the supercells' structures, with our DFT code for their energies, our DFT code for the band edges and the permittivity, and pydefect 0.10.1 for the correction", "known_error": "Twenty-four acceptors' levels were 0.26 eV from measured ones on average, and mostly too deep; formation energies were 0.5 eV off for Schottky and Frenkel pairs, nearly all in halides, and a like calculation of neutral oxygen vacancies was 0.8 eV off. All those tests but the oxygen vacancies' had VASP's energies for the supercells, and not our DFT code's. The cells weren't relaxed again in our DFT code, which would usually change the energies only slightly. A capture's relaxation and emission peak are more sensitive to that."}, "notes": ["Charges from +1 to −1 were calculated, in a supercell of 96 atoms whose images lie 11.0 Å apart. There, at one mean-value k-point, away from Γ, VASP relaxed ten defect structures with PBEsol, and then, with r²SCAN, the best at each charge that the defect held. A relaxation stops, often at its first step in the second functional, once it is predicted to gain under 4 meV more in the first or 8 meV in the second, and that gain is counted. One that runs out of steps may have up to 50 meV left. The size correction (after Kumagai and Oba) uses a static permittivity of 10.2 to 12.7 by axis.", "Each charge's spin was chosen at a k-point that splits degenerate levels, and in PBEsol unless another came close there, so a higher one may be the true one. Only the nearest neighbours are listed, so longer bonds may be left out. HSE06 often makes so wide a gap too narrow, by a few tenths of an eV or, in the widest, by over 2 eV, so levels may lie further from one edge or both than is given, and one just inside the true gap may be missed. The edges' error also passes into the formation energies of charged states, and of those with a shallow or localised carrier.", "The remaining notes are on the crystal's structure and ground state.", "The gap in r²SCAN is typically 20 to 30% too narrow, by our tests."], "structure": {"origin_choice": 2, "cell": {"a": 6.591, "c": 5.793}, "sites": [["Sc", "4a", 0, 0.75, 0.125], ["P", "4b", 0, 0.25, 0.375], ["O", "16h", 0, 0.0698, 0.2065]], "relaxed_in": "r²SCAN", "starting_structure": "a measured one from the Crystallography Open Database"}, "values": {"host_band_gap_eV": 6.7, "stable_charges": [1, 0, -1], "transition_levels": [{"charges": "+1/0", "above_valence_band_eV": 1.4, "below_conduction_band_eV": 5.3}, {"charges": "0/-1", "above_valence_band_eV": 2.55, "below_conduction_band_eV": 4.14}], "formation_energy_with_fermi_level_at_valence_band_top_eV": {"+1": null, "0": 2.46, "-1": 5.01}, "formation_energy_with_fermi_level_in_mid_gap_eV": 1.66, "growth_for_these_energies": {"favours_the_defect": "most", "chemical_potentials_from_elements_at_0_K_eV": {"N": -1.03, "O": -3.74}, "in_equilibrium_with": ["N₂ gas at 1000 K and 1 bar", "elemental P", "solid Sc₂O₃ from the Materials Project"]}, "unpaired_electrons": {"+1": null, "0": 1, "-1": 0}, "capture_of_a_carrier": {"charge_before": 0, "captures": "electron", "zero_phonon_line_eV": 4.14, "relaxation_energy_eV": null, "mean_phonon_energy_meV": null, "huang_rhys_factor": null, "classical_barrier_to_nonradiative_capture_eV": null, "emission_peak_if_radiative_eV": null, "emission_width_at_300_K_eV": null}}, "ground_state": {"method": "r²SCAN", "program": "our DFT code", "energy_above_hull_meV_per_atom": 0, "magnetic_order": "none"}, "notes_on_the_results": {"notes": ["Aligned by the mean electrostatic potential, HSE06's valence-band top lies 0.81 eV below r²SCAN's, and its conduction-band bottom 0.65 eV above r²SCAN's, whose gap is 5.24 eV with the supercell's settings. Unless it is said below, a deep level stays put while those edges move, so its depth changes by that edge's shift.", "The formation energies and levels are from single points in our DFT code with r²SCAN, at the same k-point, on the structures that VASP relaxed: the perfect cell's and the defect's at charges of +1, 0 and −1. The elements' energies are our DFT code's too, as the chemical potentials are. The structures, the spins, the orbitals that decide which states count and the relaxation that follows a capture are VASP's. So are r²SCAN's own gap and band edges above, and the energy by which the perfect crystal traps a carrier, which therefore compares only roughly with the energies here.", "At a charge of −1, it has 1 P at 1.55 Å and 2 Sc at 2.05 to 2.13 Å, where O had 1 P at 1.54 Å and 2 Sc at 2.16 to 2.26 Å. At a charge of 0, with one unpaired electron and 73% of the atoms' spin on one N, it has 1 P at 1.61 Å and 2 Sc at 2.17 to 2.25 Å, where O had 1 P at 1.54 Å and 2 Sc at 2.16 to 2.26 Å. At a charge of +1, with two unpaired electrons and 70% of the atoms' spin on one N, it has 1 P at 1.67 Å and 1 Sc at 2.26 Å, where O had 1 P at 1.54 Å and 2 Sc at 2.16 to 2.26 Å (of which 1 Sc is now 2.59 Å away).", "At a charge of 0 the defect can capture an electron from the conduction-band bottom, which frees 4.14 eV. The energy that the atoms then give to phonons is too sensitive to the small forces that were left on the initial structure, so it isn't given, and nor is what follows from it. Any error in HSE06's gap passes into these energies. The electron is taken from its band's edge, though by this method it first traps itself in this crystal, by 0.70 eV, which would lower the zero-phonon line by as much.", "N₂ and O₂ are taken as no richer than at 1000 K and 1 bar, and all else is at 0 K. With the Fermi level less than 1.69 eV below the conduction-band bottom its energy is below zero, so it would form until it had pushed the Fermi level back.", "With two or more holes, this defect may have a lower structure than the search found, since the atoms around it can then bond or move in more ways than were tried. So the values that this is likeliest to change aren't given, and the others are for the structures that were found."]}, "run_times": {"this_property": ["Our DFT code, r²SCAN single point, 5 runs: from 6 s (12 atoms, 72 k-points) to 76 s (96 atoms, 1 k-point, spin-polarised, charged cell) on 4 vCPUs (Intel Xeon), summing to 3.8 min.", "Our DFT code, HSE06 single point with band energies (12 atoms, 45 k-points, bands at 3 k-points): 20 s on 16 vCPUs (AMD EPYC).", "Our DFT code, r²SCAN single point with band energies (12 atoms, 192 k-points, bands at 4 k-points): 6 s on 4 vCPUs (AMD EPYC).", "Our DFT code, r²SCAN DFPT Γ-point phonons, permittivity and Born charges with their ground state (12 atoms, 72 k-points, further k-points of its own for the field's response): 12 s on 16 vCPUs (Intel Xeon).", "pydefect, finite-size charge corrections, 11 runs: 3 to 4 s each on 4 vCPUs (AMD EPYC), summing to 35 s.", "Its runs, timed or not, include those on the perfect crystal, and any on an element, but not those behind its hull of competing phases."]}}